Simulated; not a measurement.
{"material": "amorphous Al₁O₁.₂₉N₀.₁₄ on monolayer WSe₂", "family": "amorphous insulators on monolayer channels", "design": {"channel": "WSe2", "host": "Al", "guest": null, "share": 0.5, "nitrogen": 0.1}, "what": "one periodic stack of amorphous Al₁O₁.₂₉N₀.₁₄ and monolayer WSe₂, with two interfaces", "formula": "Al61W12H8N9O82Se24", "method": "A stack is periodic, with one perfect trigonal prismatic sheet of 12 formula units between the two faces of a film of the insulator. The film was melted and quenched alone by the learned potential PET-MAD, with every mass set to 25 u, and four hydrogens on each face, which extra anions balance (two H₂O in an oxide). Restraints kept it within 21 Å, the anions apart, and each hydrogen on an anion near its face. That potential, with D3's dispersion, laid the sheet on the film and set the stack's height. Then r²SCAN+rVV10 relaxed its atoms for up to about eight steps at Γ, and r²SCAN at one other k-point lined up the sheet and the film's middle by the potentials at their atoms. The insulator's edges are medians over 6 cells of the glass alone, which PET-MAD quenched and r²SCAN relaxed. They are from PBE0 with 1/ε∞ of exact exchange, in one snapshot of PET-MAD's zero-point and 300 K vibrations. The sheet is cut from the 2H crystal, as r²SCAN+rVV10 relaxes that. Its edges are the free sheet's in HSE06, each moved as spin–orbit coupling moves r²SCAN's. The code is our DFT code, but for the crystal, the spin–orbit shifts and the glass's ε∞, which are VASP's.", "check_against_measurements": {"summary": "This method failed its check, against 20 barriers for holes by photoemission on MoS₂ and WS₂ of one or more layers. A change of insulator was 1.31 eV off (root mean square), where 0.5 was allowed and predicting no change gives 1.28. The values were 1.0 eV off, and the worst, one each of TiO₂ and ZnO, 2.5 eV. Three changes of channel on silica were 0.95 eV off, against 0.57. Six conduction edges by internal photoemission were from 0.4 eV too low to 1.4 eV too high. These figures are from before hydrogen was tethered to the anions in the melt. The channel's gap, which the barrier for electrons subtracts, is unchecked, as are the density, the permittivity and the bonds.", "properties": {}}, "caveats": ["The barriers rest on the dipoles of the film's faces, which the potential and the assumed amount of hydrogen set, and the standard errors leave that out. The potential feels no long-range field, and nothing keeps a film unpolarised. So a stack's barriers are for the film's middle, between faces whose own can differ by 2 eV. An insulator that is grown on a sheet may meet it quite differently, and its screening of the sheet's gap isn't included.", "A stack has a gap if r²SCAN gives it over 0.3 eV at its one k-point. The others are averaged in, and the mean is unsound if they are the majority.", "By our own rule, a cell is partly crystallised if its cations' strongest Bragg peak is over half a perfect crystal's. Glassy ones have 0.15 to 0.4 of it, and some lie between.", "The hybrid's gaps of these glasses can miss those of real films by about 2 eV either way. Silica's is 9.9 eV against a measured 8.9 (Afanas'ev and Stesmans, 2000).", "The quick quench leaves defects in some films, such as molecules of water, or silicon with under four anions."], "this_stack": {"electron_barrier_ev": 0.86, "hole_barrier_ev": 3.855, "r2scan_gap_at_one_k_point_ev": 2.245}, "mean_of_all_stacks": {"electron_barrier_ev": 1.203, "hole_barrier_ev": 3.514, "percent_with_a_gap": 100.0}, "partly_crystallised": false, "strongest_bragg_peak_of_the_cations": 0.239, "closest_pair_across_without_hydrogen": {"atoms": "Se–O", "angstrom": 2.87}, "hydrogens_on_no_anion": 0, "quench_ps": 14.7, "structure_from_learned_potential": {"lattice_angstrom": [[11.424, 0.0, 0.0], [-5.712, 9.894, 0.0], [0.0, 0.0, 26.509]], "sites_fractional": [["W", 0.1352, 0.6537, 0.0606], ["Se", 0.8016, 0.319, 0.999], ["Se", 0.8031, 0.3203, 0.124], ["W", 0.3007, 0.9848, 0.0627], ["Se", 0.9682, 0.6531, 0.998], ["Se", 0.9696, 0.6533, 0.1239], ["W", 0.1348, 0.1527, 0.0614], ["Se", 0.8021, 0.8192, 0.9985], ["Se", 0.8029, 0.82, 0.1244], ["W", 0.3017, 0.4868, 0.0612], ["Se", 0.9687, 0.1522, 0.9982], ["Se", 0.9686, 0.1533, 0.124], ["W", 0.4694, 0.8201, 0.0615], ["Se", 0.1354, 0.4863, 0.9979], ["Se", 0.1331, 0.4866, 0.1226], ["W", 0.4691, 0.32, 0.0621], ["Se", 0.1363, 0.9863, 0.999], ["Se", 0.1341, 0.9861, 0.1247], ["W", 0.6363, 0.6532, 0.0617], ["Se", 0.3027, 0.3204, 0.9993], ["Se", 0.3016, 0.3198, 0.1241], ["W", 0.8022, 0.986, 0.0614], ["Se", 0.4696, 0.6534, 0.9988], ["Se", 0.4692, 0.6535, 0.1238], ["W", 0.6359, 0.1524, 0.0619], ["Se", 0.3033, 0.8212, 0.9988], ["Se", 0.3014, 0.8175, 0.1245], ["W", 0.8025, 0.4868, 0.0613], ["Se", 0.4672, 0.1509, 0.0009], ["Se", 0.4691, 0.1531, 0.1249], ["W", 0.9687, 0.8196, 0.0614], ["Se", 0.635, 0.4858, 0.9992], ["Se", 0.6364, 0.4866, 0.1247], ["W", 0.9684, 0.3188, 0.0608], ["Se", 0.636, 0.9869, 0.9985], ["Se", 0.6358, 0.9862, 0.1244], ["O", 0.7432, 0.7583, 0.4678], ["Al", 0.4826, 0.0311, 0.5665], ["Al", 0.8364, 0.6925, 0.7747], ["O", 0.4822, 0.5131, 0.4632], ["O", 0.3108, 0.6858, 0.6783], ["Al", 0.8335, 0.9038, 0.5179], ["O", 0.4734, 0.644, 0.6064], ["O", 0.6197, 0.4087, 0.5852], ["Al", 0.4364, 0.3659, 0.323], ["Al", 0.2114, 0.2891, 0.616], ["O", 0.9066, 0.4428, 0.8716], ["Al", 0.0321, 0.1666, 0.831], ["O", 0.0536, 0.0435, 0.8615], ["O", 0.1524, 0.7706, 0.718], ["N", 0.1549, 0.4763, 0.3211], ["O", 0.9749, 0.2297, 0.6755], ["N", 0.6935, 0.7922, 0.3631], ["Al", 0.4676, 0.2543, 0.5803], ["Al", 0.8177, 0.1901, 0.5354], ["O", 0.5896, 0.3844, 0.3053], ["O", 0.1544, 0.5981, 0.7988], ["O", 0.8048, 0.0691, 0.3412], ["O", 0.4007, 0.5725, 0.8018], ["O", 0.4373, 0.7308, 0.3562], ["Al", 0.1642, 0.5151, 0.679], ["Al", 0.9964, 0.7944, 0.5551], ["Al", 0.5716, 0.9257, 0.4923], ["N", 0.2112, 0.9933, 0.4351], ["Al", 0.1363, 0.1175, 0.3105], ["Al", 0.5223, 0.5089, 0.6083], ["O", 0.5012, 0.4493, 0.8619], ["Al", 0.873, 0.8004, 0.6473], ["O", 0.8658, 0.3157, 0.7742], ["O", 0.0094, 0.7749, 0.6238], ["O", 0.0885, 0.3579, 0.5118], ["O", 0.6945, 0.5461, 0.3908], ["O", 0.8803, 0.1688, 0.839], ["Al", 0.3165, 0.4066, 0.4397], ["Al", 0.5109, 0.5148, 0.7972], ["Al", 0.6588, 0.7645, 0.5948], ["Al", 0.0256, 0.4034, 0.4567], ["Al", 0.4813, 0.0325, 0.8016], ["Al", 0.5156, 0.2945, 0.8624], ["O", 0.6676, 0.428, 0.4814], ["O", 0.4894, 0.9466, 0.686], ["Al", 0.5494, 0.1341, 0.6819], ["O", 0.6635, 0.3949, 0.8197], ["O", 0.699, 0.4072, 0.7165], ["O", 0.6146, 0.6074, 0.5481], ["O", 0.505, 0.4553, 0.673], ["Al", 0.1079, 0.3469, 0.3724], ["O", 0.1195, 0.354, 0.8323], ["O", 0.1602, 0.6052, 0.5524], ["Al", 0.5723, 0.8334, 0.4005], ["O", 0.6034, 0.2875, 0.9148], ["O", 0.6398, 0.0729, 0.5378], ["O", 0.9442, 0.7608, 0.4075], ["O", 0.0784, 0.6235, 0.2451], ["O", 0.8487, 0.6895, 0.8469], ["Al", 0.0797, 0.1953, 0.5129], ["O", 0.9041, 0.5344, 0.3377], ["O", 0.1727, 0.8561, 0.5364], ["Al", 0.4499, 0.7714, 0.6347], ["N", 0.2093, 0.4806, 0.4213], ["Al", 0.7811, 0.3847, 0.4514], ["O", 0.6642, 0.8206, 0.2716], ["Al", 0.2315, 0.5021, 0.7948], ["O", 0.9086, 0.5806, 0.7794], ["N", 0.6763, 0.2958, 0.3965], ["O", 0.8677, 0.6824, 0.7027], ["Al", 0.5935, 0.1137, 0.3973], ["Al", 0.56, 0.4245, 0.4303], ["Al", 0.3302, 0.8294, 0.7139], ["O", 0.3975, 0.9064, 0.5017], ["O", 0.1218, 0.842, 0.8297], ["O", 0.4436, 0.3593, 0.7657], ["N", 0.1683, 0.7231, 0.3646], ["Al", 0.2653, 0.7723, 0.5459], ["O", 0.6052, 0.1457, 0.751], ["O", 0.2272, 0.2487, 0.6799], ["Al", 0.8872, 0.3016, 0.6515], ["O", 0.718, 0.1656, 0.6621], ["Al", 0.012, 0.6762, 0.677], ["O", 0.2027, 0.2344, 0.4635], ["O", 0.9567, 0.2667, 0.4091], ["O", 0.3498, 0.8755, 0.7777], ["Al", 0.5492, 0.6955, 0.3188], ["O", 0.444, 0.1904, 0.7066], ["Al", 0.8971, 0.9837, 0.7415], ["Al", 0.9956, 0.6415, 0.3923], ["O", 0.333, 0.193, 0.8964], ["O", 0.894, 0.9371, 0.6807], ["Al", 0.0856, 0.4383, 0.5685], ["O", 0.039, 0.1378, 0.7646], ["O", 0.179, 0.4315, 0.6217], ["O", 0.1109, 0.1715, 0.5733], ["O", 0.4959, 0.1383, 0.6169], ["Al", 0.849, 0.0865, 0.412], ["O", 0.8421, 0.8467, 0.5812], ["O", 0.4343, 0.9975, 0.3793], ["O", 0.6111, 0.0366, 0.8338], ["O", 0.498, 0.7582, 0.459], ["Al", 0.0683, 0.5816, 0.3071], ["O", 0.9938, 0.9134, 0.5067], ["Al", 0.8115, 0.9241, 0.3158], ["Al", 0.7707, 0.7217, 0.4057], ["O", 0.1859, 0.431, 0.7313], ["O", 0.129, 0.2052, 0.3654], ["O", 0.8904, 0.0887, 0.5105], ["Al", 0.0998, 0.2568, 0.7163], ["Al", 0.2886, 0.9873, 0.4947], ["Al", 0.5618, 0.2848, 0.7647], ["Al", 0.2414, 0.1603, 0.404], ["Al", 0.3903, 0.3072, 0.7042], ["Al", 0.1666, 0.7538, 0.7907], ["N", 0.3979, 0.3294, 0.3934], ["N", 0.9828, 0.4928, 0.6786], ["Al", 0.2609, 0.6223, 0.3731], ["Al", 0.2697, 0.4436, 0.2794], ["O", 0.4425, 0.5258, 0.305], ["O", 0.6974, 0.6597, 0.6408], ["O", 0.408, 0.1255, 0.5317], ["O", 0.6611, 0.6121, 0.7599], ["Al", 0.6752, 0.5514, 0.6973], ["Al", 0.6825, 0.0016, 0.6844], ["Al", 0.8301, 0.5214, 0.8417], ["Al", 0.2605, 0.9283, 0.3743], ["O", 0.4504, 0.1645, 0.8157], ["Al", 0.9941, 0.8751, 0.8404], ["O", 0.8467, 0.3061, 0.488], ["O", 0.6478, 0.8453, 0.5327], ["O", 0.9308, 0.992, 0.4191], ["Al", 0.7156, 0.5266, 0.5383], ["O", 0.907, 0.869, 0.7822], ["O", 0.9573, 0.5137, 0.4376], ["Al", 0.719, 0.4297, 0.3477], ["O", 0.9094, 0.3119, 0.5847], ["Al", 0.8645, 0.4438, 0.7375], ["Al", 0.7442, 0.1285, 0.7922], ["Al", 0.0246, 0.9185, 0.4417], ["O", 0.3951, 0.8562, 0.5918], ["O", 0.2686, 0.5074, 0.2214], ["O", 0.8846, 0.6319, 0.5362], ["Al", 0.5754, 0.6768, 0.4933], ["O", 0.2716, 0.2836, 0.2856], ["Al", 0.9572, 0.3528, 0.8343], ["N", 0.6617, 0.0108, 0.4285], ["O", 0.7579, 0.0165, 0.7441], ["O", 0.9726, 0.0013, 0.2914], ["O", 0.6337, 0.8739, 0.6391], ["O", 0.2235, 0.0478, 0.3419], ["O", 0.3757, 0.3413, 0.5911], ["H", 0.3118, 0.4923, 0.193], ["H", 0.8605, 0.1506, 0.3225], ["H", 0.6601, 0.8265, 0.2354], ["H", 0.1349, 0.5996, 0.2257], ["H", 0.3354, 0.1338, 0.922], ["H", 0.4322, 0.4552, 0.8806], ["H", 0.6816, 0.2813, 0.9055], ["H", 0.2474, 0.1375, 0.8779]]}, "structure_after_r2scan": {"lattice_angstrom": [[11.424, 0.0, 0.0], [-5.712, 9.894, 0.0], [0.0, 0.0, 26.509]], "sites_fractional": [["W", 0.1121, 0.6428, 0.063], ["Se", 0.7803, 0.3091, 0.0008], ["Se", 0.7798, 0.3103, 0.1265], ["W", 0.2776, 0.9748, 0.0646], ["Se", 0.9456, 0.643, 0.9999], ["Se", 0.9456, 0.6428, 0.1262], ["W", 0.1126, 0.1429, 0.0637], ["Se", 0.7802, 0.8103, 0.9998], ["Se", 0.7792, 0.8097, 0.1261], ["W", 0.2784, 0.4767, 0.0633], ["Se", 0.9465, 0.1431, 0.0002], ["Se", 0.9455, 0.1427, 0.1264], ["W", 0.4463, 0.8114, 0.0629], ["Se", 0.1121, 0.4762, 0.9998], ["Se", 0.1113, 0.4764, 0.1259], ["W", 0.4458, 0.3102, 0.0637], ["Se", 0.1133, 0.9766, 0.0007], ["Se", 0.1112, 0.9758, 0.127], ["W", 0.6143, 0.643, 0.0627], ["Se", 0.2787, 0.3105, 0.0008], ["Se", 0.2791, 0.3104, 0.1266], ["W", 0.779, 0.9763, 0.063], ["Se", 0.4461, 0.6434, 0.0001], ["Se", 0.4491, 0.6454, 0.1246], ["W", 0.6132, 0.143, 0.0637], ["Se", 0.2787, 0.8105, 0.0003], ["Se", 0.2789, 0.8078, 0.1267], ["W", 0.7791, 0.4762, 0.0631], ["Se", 0.4439, 0.1405, 0.0022], ["Se", 0.446, 0.1433, 0.1269], ["W", 0.946, 0.8097, 0.0633], ["Se", 0.6122, 0.4755, 0.0], ["Se", 0.6132, 0.4769, 0.1263], ["W", 0.9463, 0.3098, 0.0634], ["Se", 0.6131, 0.9776, 0.9998], ["Se", 0.6129, 0.9763, 0.1264], ["O", 0.748, 0.7603, 0.4669], ["Al", 0.4882, 0.033, 0.5661], ["Al", 0.8414, 0.6932, 0.7747], ["O", 0.4866, 0.515, 0.4627], ["O", 0.316, 0.6876, 0.6776], ["Al", 0.8387, 0.9058, 0.5175], ["O", 0.4796, 0.6472, 0.6063], ["O", 0.626, 0.411, 0.5849], ["Al", 0.4399, 0.3672, 0.3222], ["Al", 0.2173, 0.2913, 0.6156], ["O", 0.912, 0.4435, 0.8706], ["Al", 0.0373, 0.1674, 0.831], ["O", 0.0556, 0.0427, 0.8613], ["O", 0.1576, 0.7731, 0.717], ["N", 0.1592, 0.479, 0.3214], ["O", 0.9793, 0.2296, 0.6749], ["N", 0.6986, 0.795, 0.3619], ["Al", 0.474, 0.2568, 0.5804], ["Al", 0.8233, 0.1919, 0.535], ["O", 0.5925, 0.3828, 0.3055], ["O", 0.1627, 0.6028, 0.7965], ["O", 0.8074, 0.0706, 0.34], ["O", 0.4062, 0.5757, 0.8005], ["O", 0.4421, 0.7318, 0.3559], ["Al", 0.1699, 0.5173, 0.6789], ["Al", 0.001, 0.7963, 0.5547], ["Al", 0.5771, 0.9275, 0.4918], ["N", 0.2162, 0.9955, 0.4343], ["Al", 0.1414, 0.1206, 0.3094], ["Al", 0.5285, 0.5119, 0.6081], ["O", 0.5081, 0.4521, 0.861], ["Al", 0.8778, 0.8008, 0.6472], ["O", 0.8707, 0.3157, 0.7737], ["O", 0.0139, 0.7756, 0.6231], ["O", 0.0934, 0.3589, 0.5116], ["O", 0.6989, 0.548, 0.3902], ["O", 0.8846, 0.1682, 0.8384], ["Al", 0.3204, 0.4082, 0.4396], ["Al", 0.516, 0.5175, 0.7969], ["Al", 0.6644, 0.7665, 0.5943], ["Al", 0.031, 0.405, 0.4566], ["Al", 0.4861, 0.0336, 0.8017], ["Al", 0.52, 0.2956, 0.8627], ["O", 0.6716, 0.4289, 0.4807], ["O", 0.4945, 0.9464, 0.6852], ["Al", 0.5545, 0.1343, 0.6819], ["O", 0.669, 0.3944, 0.8197], ["O", 0.7047, 0.408, 0.7161], ["O", 0.62, 0.6093, 0.5476], ["O", 0.5106, 0.4561, 0.6725], ["Al", 0.1115, 0.3483, 0.3718], ["O", 0.1238, 0.3554, 0.8314], ["O", 0.1662, 0.6073, 0.5511], ["Al", 0.5773, 0.8353, 0.3999], ["O", 0.6018, 0.2838, 0.9158], ["O", 0.6453, 0.0742, 0.5372], ["O", 0.949, 0.7632, 0.4066], ["O", 0.0805, 0.6298, 0.2455], ["O", 0.8538, 0.6905, 0.8465], ["Al", 0.0853, 0.1964, 0.5126], ["O", 0.9086, 0.5369, 0.3375], ["O", 0.1781, 0.8586, 0.5362], ["Al", 0.4571, 0.7758, 0.6348], ["N", 0.213, 0.4815, 0.421], ["Al", 0.7864, 0.3863, 0.451], ["O", 0.6664, 0.8222, 0.2706], ["Al", 0.2366, 0.5043, 0.7943], ["O", 0.9128, 0.5811, 0.7789], ["N", 0.6829, 0.2973, 0.3959], ["O", 0.8726, 0.6829, 0.7019], ["Al", 0.5983, 0.1152, 0.3968], ["Al", 0.5641, 0.4266, 0.4298], ["Al", 0.3353, 0.8307, 0.7136], ["O", 0.4027, 0.9086, 0.5006], ["O", 0.1258, 0.8433, 0.8292], ["O", 0.4507, 0.362, 0.7652], ["N", 0.173, 0.7249, 0.3641], ["Al", 0.2712, 0.7748, 0.5451], ["O", 0.6103, 0.1466, 0.7507], ["O", 0.2326, 0.2505, 0.6794], ["Al", 0.8929, 0.3031, 0.6511], ["O", 0.7236, 0.1671, 0.6616], ["Al", 0.0171, 0.6771, 0.6763], ["O", 0.2073, 0.2358, 0.463], ["O", 0.9615, 0.2677, 0.409], ["O", 0.3543, 0.8789, 0.7768], ["Al", 0.5537, 0.6983, 0.3177], ["O", 0.4495, 0.1916, 0.7062], ["Al", 0.9031, 0.9846, 0.7412], ["Al", 0.0005, 0.6435, 0.392], ["O", 0.3384, 0.1995, 0.8961], ["O", 0.8971, 0.9376, 0.6801], ["Al", 0.0911, 0.4405, 0.568], ["O", 0.0445, 0.1387, 0.7641], ["O", 0.1842, 0.4333, 0.6212], ["O", 0.1181, 0.1731, 0.5729], ["O", 0.5022, 0.14, 0.6165], ["Al", 0.8542, 0.0882, 0.4107], ["O", 0.8476, 0.8472, 0.5806], ["O", 0.4394, 0.9997, 0.378], ["O", 0.6149, 0.033, 0.8327], ["O", 0.5038, 0.7604, 0.4585], ["Al", 0.073, 0.5839, 0.3068], ["O", 0.9986, 0.9147, 0.5061], ["Al", 0.8151, 0.9267, 0.3137], ["Al", 0.7755, 0.7241, 0.4048], ["O", 0.1907, 0.4319, 0.7306], ["O", 0.1335, 0.2072, 0.3647], ["O", 0.8961, 0.0904, 0.5108], ["Al", 0.1044, 0.2577, 0.7159], ["Al", 0.2934, 0.9902, 0.4943], ["Al", 0.5673, 0.2856, 0.7648], ["Al", 0.246, 0.1624, 0.403], ["Al", 0.3956, 0.3084, 0.704], ["Al", 0.1719, 0.7571, 0.7901], ["N", 0.4023, 0.3321, 0.3928], ["N", 0.988, 0.4936, 0.678], ["Al", 0.2648, 0.6232, 0.3729], ["Al", 0.2755, 0.4487, 0.279], ["O", 0.4479, 0.5279, 0.3053], ["O", 0.7025, 0.6606, 0.6402], ["O", 0.4137, 0.128, 0.5314], ["O", 0.6662, 0.6131, 0.7592], ["Al", 0.6805, 0.5514, 0.697], ["Al", 0.6933, 0.0048, 0.6834], ["Al", 0.8352, 0.5225, 0.8416], ["Al", 0.2651, 0.9304, 0.3733], ["O", 0.4556, 0.1659, 0.8156], ["Al", 0.9973, 0.8752, 0.8404], ["O", 0.8517, 0.3078, 0.4877], ["O", 0.6534, 0.8471, 0.5322], ["O", 0.9354, 0.9937, 0.4184], ["Al", 0.7206, 0.528, 0.5377], ["O", 0.9127, 0.8694, 0.7814], ["O", 0.9627, 0.5155, 0.4372], ["Al", 0.7236, 0.4309, 0.3473], ["O", 0.9153, 0.3138, 0.5842], ["Al", 0.8698, 0.4445, 0.7375], ["Al", 0.7485, 0.1274, 0.7919], ["Al", 0.0291, 0.9206, 0.441], ["O", 0.4016, 0.8584, 0.5908], ["O", 0.2778, 0.5274, 0.2244], ["O", 0.8895, 0.6339, 0.5352], ["Al", 0.5808, 0.6786, 0.4928], ["O", 0.2757, 0.2872, 0.2849], ["Al", 0.9603, 0.3511, 0.8341], ["N", 0.6673, 0.0127, 0.4281], ["O", 0.764, 0.0175, 0.7436], ["O", 0.9773, 0.004, 0.2908], ["O", 0.641, 0.8774, 0.638], ["O", 0.229, 0.0512, 0.3412], ["O", 0.3819, 0.3443, 0.5904], ["H", 0.3357, 0.5383, 0.1963], ["H", 0.8558, 0.1521, 0.3204], ["H", 0.6593, 0.8259, 0.2344], ["H", 0.1404, 0.6134, 0.2248], ["H", 0.3431, 0.1502, 0.9252], ["H", 0.4441, 0.4611, 0.8819], ["H", 0.685, 0.2855, 0.9078], ["H", 0.2525, 0.1382, 0.8789]]}, "definitions": "The barrier for holes is the channel's valence edge less the insulator's, and that for electrons is the insulator's conduction edge less the channel's. By our own rule, the glass's valence edge passes over one filled level for every 20 anions, which in oxides usually puts it 0.2 to 0.7 eV under the highest, and with nitrogen can put it further. Its conduction edge passes over up to as many empty levels that are spread over fewer than ten atoms.", "run_times": ["r²SCAN and HSE06 on the channel in our DFT code, 2 runs (3 to 12 atoms): 24 to 45 s each on 16 vCPUs (AMD EPYC, Intel Xeon).", "melt, quench and vibrations of the glass with PET-MAD, 6 runs (124 atoms): 1,336 to 3,092 s each on 4 vCPUs (AMD EPYC, Intel Xeon).", "r²SCAN relaxation of the glass in our DFT code, 6 runs (124 atoms): 96 to 401 s each on 16 vCPUs (AMD EPYC, Intel Xeon).", "levels of the glass in our DFT code, once with HSE06 and twice with dielectric-dependent PBE0, 6 runs (124 atoms): 102 to 258 s each on 16 vCPUs (AMD EPYC, Intel Xeon).", "melt and quench of the film with PET-MAD, 16 runs (160 atoms): 1,714 to 3,637 s each on 4 vCPUs (AMD EPYC).", "relaxation of the sheet on the film with PET-MAD and D3, 16 runs (196 atoms): 325 to 859 s each on 4 vCPUs (AMD EPYC, Intel Xeon).", "r²SCAN+rVV10 relaxation of the stack in our DFT code, 16 runs (196 atoms): 58 to 157 s each on 16 vCPUs (AMD EPYC, Intel Xeon)."]}